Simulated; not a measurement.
{"formula": "Pd2AgBi", "space_group": "P4/mmm", "property": "plasma frequency and Fermi velocity", "method": {"name": "r²SCAN", "program": "The DFT code and BoltzTraP2 26.3.1", "known_error": "In our tests on 28 metals, its plasma frequencies missed the measured ones by 13% in the median and were mostly too high, most of all in the magnets Fe and FeSn, at 1.7 and 2.6 times the measured."}, "notes": ["BoltzTraP2 interpolated the bands from 256 irreducible k-points. The sums over the Fermi surface are at 300 K, without spin–orbit coupling. The plasma frequency is Drude's, unscreened. All electrons are taken to have one mean free path λ, which isn't calculated. Correlations that make electrons heavier are left out."], "caution": "The crystal's structure or ground state is in some doubt; see the notes after the results.", "structure": {"cell": {"a": 3.479, "c": 6.069}, "sites": [["Pd", "2g", 0, 0, 0.2395], ["Ag", "1c", 0.5, 0.5, 0], ["Bi", "1d", 0.5, 0.5, 0.5]], "relaxed_in": "r²SCAN", "starting_structure": "a calculated one from the Alexandria database"}, "values": {"plasma_frequency_eV": 4.9, "rms_fermi_velocity_1e5_m_per_s": 7.16, "resistivity_times_mean_free_path_1e-16_ohm_m2": 15.2, "lowest_plasma_frequency_eV": 4.77, "highest_plasma_frequency_eV": 5.14, "resistivity_times_mean_free_path_along_best_axis_1e-16_ohm_m2": 13.0, "resistivity_times_mean_free_path_along_worst_axis_1e-16_ohm_m2": 16.7}, "ground_state": {"method": "r²SCAN", "program": "dft", "energy_above_hull_meV_per_atom": 71, "magnetic_order": "none"}, "notes_on_the_results": {"notes": ["The plasma frequency is 4.77 eV in the ab plane and 5.14 along c, with a root mean square of 4.90. On their own k-mesh, these sums have 0.33 states per eV and atom at the Fermi level.", "The resistivity times λ is 16.7 × 10⁻¹⁶ Ω m² in the ab plane and 13.0 along c, with a harmonic mean of 15.2.", "The remaining notes are on the crystal's structure and ground state.", "Another structure of this formula, one from the Materials Project in space group Fm-3m, lies 55 meV per atom below the crystal."]}, "run_times": {"this_property": ["r²SCAN single point with band energies, 3 runs (4 atoms, 576 k-points): from 10 s (bands at 105 k-points) to 17 s (bands at 320 k-points) on 4 vCPUs (Intel Xeon), summing to 42 s.", "BoltzTraP2, band interpolation and Boltzmann transport, 2 runs (4 atoms, 4 bands): 8 s (256 irreducible k-points) and 9 s (105 irreducible k-points) on 4 vCPUs (AMD EPYC).", "Together these used 3.9 vCPU-minutes."]}}